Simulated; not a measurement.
{"formula": "Ca2Ag3GaAl4", "space_group": "P-4m2", "property": "orbital make-up of the electronic states", "method": {"name": "r²SCAN, with Löwdin's projections of the states", "program": "our DFT code", "known_error": "In our tests on 61 crystals, our DFT code and VASP agreed within 0.05 eV on a centre and 1 point on a share nine times in ten, but another choice of orbitals often changes a share by 10 to 60% of itself, and typically moves a centre by 0.1 eV, or by 0.3 for an early metal's d and 0.7 for a metal's p."}, "notes": ["Our DFT code projects the states on free atoms' orbitals, made orthogonal by Löwdin's method, and our own script averages over energy, so counts and shares are approximate.", "A shell's centre is the mean energy of the middle 80% of its filled states, over all its element's atoms, and its marks are the means around their 10% and 90% points. Its count includes its share of the bonds, so a formally empty shell has one too.", "Energies are from the Fermi level, and states are counted down to −12 eV, or −17 for Ga 4s, Ga 4p and Al 3p. A shell may have gaps between its marks, so its centre is a mean and needn't be a level. Weight in a distant band can pull a mark far out, and the centre too.", "Densities of states are of both spins, and are converged to about 5%, except beside narrow peaks and in dips. Those at the Fermi level are averaged over about 0.1 eV, so beside a steep edge they take in its tail.", "The rest of the states lies in shells that aren't named, such as most elements' outer s, or in no orbital, as between the atoms. Most metals' empty p shells aren't projected on, so their neighbours' counts and shares take in part of that weight.", "The empty d shell of Ca is projected on for the shares, and not for the counts.", "The d shell of Ca is wide enough to take in part of the neighbours' states, so its weight at the Fermi level can be too high."], "structure": {"cell": {"a": 4.285, "c": 11.142}, "sites": [["Ca", "2g", 0, 0.5, 0.249], ["Ag", "1a", 0, 0, 0], ["Ag", "2g", 0, 0.5, 0.6369], ["Ga", "1b", 0.5, 0.5, 0], ["Al", "1c", 0.5, 0.5, 0.5], ["Al", "1d", 0, 0, 0.5], ["Al", "2g", 0, 0.5, 0.865]], "relaxed_in": "r²SCAN", "starting_structure": "a calculated one from the Alexandria database"}, "values": {"filled_shells": {"Ag 4d": {"electrons_per_atom": 9.7, "centre_eV": -5.66, "lower_mark_eV": -6.4, "upper_mark_eV": -4.7}, "Ga 4s": {"electrons_per_atom": 1.1, "centre_eV": -6.74, "lower_mark_eV": -9.1, "upper_mark_eV": -2.4}, "Ga 4p": {"electrons_per_atom": 2.6, "centre_eV": -3.19, "lower_mark_eV": -6.8, "upper_mark_eV": -0.7}, "Al 3p": {"electrons_per_atom": 2.6, "centre_eV": -2.7, "lower_mark_eV": -6.7, "upper_mark_eV": -0.4}}, "states_at_the_fermi_level_per_eV_per_atom": 0.42, "mean_states_per_eV_per_atom_in_ranges_from_the_fermi_level": {"−1.5 to 0 eV": 0.43, "−0.3 to 0 eV": 0.43, "0 to 0.3 eV": 0.39, "0 to 1.5 eV": 0.31}, "shares_at_the_fermi_level_percent": {"Al 3p": 51, "Ca 3d": 20, "Ga 4p": 7, "Ag 4d": 5, "Ga 4s": 1, "the rest": 16}, "states_at_the_fermi_level_per_eV_per_atom_of_its_element": {"Ca 3d": 0.43, "Ag 4d": 0.072, "Ga 4s": 0.036, "Ga 4p": 0.32, "Al 3p": 0.54}}, "ground_state": {"method": "r²SCAN", "program": "our DFT code", "energy_above_hull_meV_per_atom": 63, "magnetic_order": "none"}, "notes_on_the_results": {"notes": ["Within 1.5 eV of the Fermi level the density of states, per eV and atom and averaged over about 0.1 eV, is highest (0.48) at −0.45 eV. Within 1.5 eV of the Fermi level it is lowest (0.17) at +1.45 eV."]}, "run_times": {"this_property": ["Our DFT code, r²SCAN single point with density of states, 2 runs (10 atoms, 256 k-points, 1,350-point k-mesh for the density of states): 28 to 29 s each on 16 vCPUs (AMD EPYC).", "Of these, the runs added for the analysis of the shells (methods run: r²SCAN) used 7.5 vCPU-minutes.", "Of these, the runs added for the analysis of the Fermi level (methods run: r²SCAN) used 7.7 vCPU-minutes.", "A calculation may also rest on runs that weren't added for it."]}}